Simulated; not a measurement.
{"formula": "Ba2ScO3F", "space_group": "I4mm", "property": "point defect", "of": {"defect": "O vacancy", "site": ["O", "4b", 0, 0.5, 0.1447]}, "method": {"name": "DD-RSH-CAM supercell at one k-point, with the atoms held where r²SCAN left them after a search in PBEsol, and corrected for its size", "program": "VASP 6.6.1, with our DFT code for the band gap and the permittivities, and pydefect 0.10.1 for the correction", "known_error": "Seven anion vacancies' levels were 0.2 eV from measured ones on average."}, "notes": ["In our tests on nine oxides of Zn, Cd or main-group metals, DD-RSH-CAM's gap was always wider than the measured one, by 0.7 eV on average. So this gap may be too wide, and levels may lie nearer one edge or both than is given.", "The remaining notes are on the crystal's structure and ground state.", "The gap in r²SCAN is typically 20 to 30% too narrow, by our tests."], "caution": "Some of these results are doubtful; see the notes after them.", "structure": {"cell": {"a": 4.148, "c": 13.523}, "sites": [["Ba", "2a", 0, 0, 0], ["Ba", "2a", 0, 0, 0.275], ["Sc", "2a", 0, 0, 0.6258], ["O", "2a", 0, 0, 0.4764], ["O", "4b", 0, 0.5, 0.1447], ["F", "2a", 0, 0, 0.8036]], "relaxed_in": "r²SCAN", "starting_structure": "a calculated one from the Materials Project"}, "values": {"host_band_gap_eV": 6.5, "stable_charges": [2, 1, 0], "further_charges_may_be_stable": true, "transition_levels": [{"charges": "+2/+1", "above_valence_band_eV": 3.82, "below_conduction_band_eV": 2.68}, {"charges": "+1/0", "above_valence_band_eV": 4.89, "below_conduction_band_eV": 1.61}]}, "ground_state": {"method": "r²SCAN", "program": "our DFT code", "energy_above_hull_meV_per_atom": 0, "magnetic_order": "none"}, "notes_on_the_results": {"notes": ["Charges from +2 to 0 were calculated, in a supercell of 63 atoms whose images lie 11.1 Å apart. There, at one mean-value k-point, away from Γ, VASP relaxed eight defect structures with PBEsol, and then, with r²SCAN, the best at each charge that the defect held. A relaxation stops, often at its first step in the second functional, once it is predicted to gain under 4 meV more in the first or 8 meV in the second, and that gain is counted. One that runs out of steps may have up to 50 meV left. The size correction (after Kumagai and Oba) uses a static permittivity of 12 to 21 by axis. Of two sites it is on the one that is lowest at a charge of +2, by 0.23 eV in PBEsol. Its other charges were started only there, and on another site its levels may differ.", "VASP then ran DD-RSH-CAM on three of the defect's structures and on the perfect cell, with the atoms held. Those are the states that were stable in r²SCAN or might become so, and the hybrid hasn't tested any other charge. The valence-band top is the perfect cell's highest level, moved by r²SCAN's step from its k-point to the true top, and the gap of 6.5 eV is DD-RSH-CAM's by our DFT code. DD-RSH-CAM's share of exact exchange falls from 100% at short range to 27% at long range, which is the inverse of the crystal's electronic permittivity, and is half way between at 0.3 Å.", "As the Fermi level rises through the gap, the defect's charge goes from +2 to +1, then 0. (+2/+1) lies 3.82 eV above the valence-band top and 2.68 eV below the conduction-band bottom. (+1/0) lies 4.89 eV above the valence-band top and 1.61 eV below the conduction-band bottom. No negative state was found to be stable in the gap.", "Counting from the valence-band top, the study from r²SCAN's energies, in HSE06's gap of 5.0 eV, has (+2/+1) at 2.83 eV; (+1/0) at 3.90 eV. That puts (+2/+1) 2.21 eV and (+1/0) 1.14 eV below HSE06's conduction-band bottom.", "At a charge of +2, its 2 nearest Sc (at first 2.09 Å away) move about 0.15 Å outwards. At a charge of +1, with one unpaired electron and 64% of the atoms' spin on two Sc and two Ba, its 2 nearest Sc (at first 2.09 Å away) move about 0.05 Å outwards. At a charge of 0, its 2 nearest Sc (at first 2.09 Å away) move about 0.05 Å outwards.", "No run was made at a negative charge, since the search stops where PBEsol shows no level of the defect's own for more electrons, so such a state isn't ruled out.", "The study in r²SCAN has these doubts, which the hybrid hasn't tested. With the Fermi level at the conduction-band bottom, F on O's site and a distant vacancy of F together cost 0.5 eV less, so there this vacancy may turn into such a pair.", "Another form of this crystal is 4 meV per atom lower, so this one may be unstable to a distortion that this supercell can't hold."]}, "run_times": {"this_property": ["Our DFT code, r²SCAN DFPT permittivity and Born charges with their ground state (7 atoms, 72 k-points, further k-points of its own for the field's response): 20 s on 4 vCPUs (AMD EPYC).", "Our DFT code, RPA@r²SCAN dielectric matrix at one q-point with its ground state (7 atoms, 9 k-points, 1,044 empty bands, 150 eV screening cutoff): 22 s on 16 vCPUs (Intel Xeon).", "Our DFT code, DD-RSH-CAM single point (7 atoms, 75 k-points): 10 s on 16 vCPUs (AMD EPYC).", "Our DFT code, DD-RSH-CAM's screened stand-in single point with band energies (7 atoms, 75 k-points, bands at 2 k-points): 32 s on 16 vCPUs (Intel Xeon).", "Our DFT code, r²SCAN single point (7 atoms, 72 k-points): 5 s on 4 vCPUs (Intel Xeon).", "Our DFT code, HSE06 single point with band energies (7 atoms, 75 k-points, bands at 2 k-points): 17 s on 16 vCPUs (Intel Xeon).", "Our DFT code, r²SCAN single point with band energies (7 atoms, 147 k-points, bands at 4 k-points): 5 s on 4 vCPUs (Intel Xeon).", "Our DFT code, r²SCAN DFPT Γ-point phonons, permittivity and Born charges with their ground state (7 atoms, 72 k-points, further k-points of its own for the field's response): 31 s on 4 vCPUs (AMD EPYC).", "pydefect, finite-size charge corrections, 9 runs: 2 to 3 s each on 4 vCPUs (AMD EPYC), summing to 23 s.", "Its runs, timed or not, include those on the perfect crystal, and the semilocal search for the defect's structures."]}}